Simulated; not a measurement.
{"formula": "C12H16BN6NaS3", "space_group": "P-1", "property": "band gap under pressure", "method": {"name": "r²SCAN+rVV10, from cells of slightly less and more volume with the shape and atoms relaxed, at 0 K", "program": "dft", "known_error": "In our tests of r²SCAN on nine mostly stiff crystals without moments, the gap's dE/d ln V was on average 1.0 eV from the measured one and its dE/dP 7 meV per GPa, though a soft crystal's error per GPa can be many times that."}, "notes": ["Its molecules, chains or layers are only weakly bound to one another, so the modulus, and any slope per GPa, is rough.", "The remaining notes are on the crystal's structure and ground state.", "The gap in r²SCAN+rVV10 is typically 20 to 30% too narrow, by our tests."], "caution": "Some of these results are doubtful; see the notes after them.", "structure": {"cell": {"a": 7.905, "b": 9.962, "c": 11.287, "alpha": 78.68, "beta": 83.16, "gamma": 71.61}, "sites": [["Na", "2i", 0.1955, 0.0464, 0.0447], ["B", "2i", 0.2604, 0.8724, 0.7863], ["C", "2i", 0.0389, 0.8016, 0.6769], ["C", "2i", 0.0986, 0.27, 0.4787], ["C", "2i", 0.1499, 0.8417, 0.4847], ["C", "2i", 0.19, 0.1442, 0.7704], ["C", "2i", 0.2053, 0.397, 0.7269], ["C", "2i", 0.2357, 0.5086, 0.0044], ["C", "2i", 0.2415, 0.8848, 0.5564], ["C", "2i", 0.3756, 0.4722, 0.2008], ["C", "2i", 0.4512, 0.1762, 0.693], ["C", "2i", 0.4708, 0.0335, 0.7114], ["C", "2i", 0.4775, 0.2953, 0.0911], ["C", "2i", 0.4952, 0.6345, 0.7385], ["N", "2i", 0.0265, 0.7889, 0.5601], ["N", "2i", 0.174, 0.8598, 0.6748], ["N", "2i", 0.2775, 0.2439, 0.7288], ["N", "2i", 0.309, 0.0144, 0.7585], ["N", "2i", 0.3611, 0.4285, 0.0953], ["N", "2i", 0.4313, 0.7437, 0.8065], ["H", "2i", 0.0386, 0.3174, 0.5586], ["H", "2i", 0.0738, 0.4199, 0.7741], ["H", "2i", 0.1275, 0.35, 0.405], ["H", "2i", 0.1516, 0.4448, -0.0078], ["H", "2i", 0.1599, 0.8711, 0.8746], ["H", "2i", 0.154, 0.8476, 0.3879], ["H", "2i", 0.1543, 0.6079, 0.0343], ["H", "2i", 0.1939, 0.454, 0.6336], ["H", "2i", 0.224, 0.1867, 0.5015], ["H", "2i", 0.2938, 0.4319, 0.7725], ["H", "2i", 0.3072, 0.5334, 0.9186], ["H", "2i", 0.2931, 0.5749, 0.2212], ["H", "2i", 0.3507, 0.9299, 0.5332], ["H", "2i", 0.4122, 0.0568, 0.2987], ["H", "2i", 0.4421, 0.641, 0.6534], ["H", "2i", 0.4553, 0.7643, 0.3387], ["S", "2i", 0.0254, 0.8222, 0.1713], ["S", "2i", 0.093, 0.2477, 0.2048], ["S", "2i", 0.4964, 0.1999, 0.9785]], "relaxed_in": "r²SCAN+rVV10", "starting_structure": "a measured one from the Crystallography Open Database"}, "values": {"gap_slope_with_pressure_meV_per_GPa": -91.9, "gap_slope_with_log_volume_eV": 1.12, "least_direct_gap_slope_with_log_volume_eV": 0.98, "hydrostatic_bulk_modulus_GPa": 12.2}, "ground_state": {"method": "r²SCAN+rVV10", "program": "dft", "energy_above_hull_meV_per_atom": 186, "band_gap_eV": 3.46, "magnetic_order": "none"}, "notes_on_the_results": {"notes": ["With 2% less and more volume (steps of 0.02 in ln V), and the shape and atoms relaxed, the pressure changes by +0.26 and −0.23 GPa, which is a bulk modulus of 12.2 GPa. Each 1% of volume changes a by 0.22%, b by 0.48% and c by 0.34%, and the angles too.", "The r²SCAN+rVV10 gap changes by −23 meV when squeezed and by +22 meV when stretched, so dE/d ln V is 1.12 eV and dE/dP is −91.9 meV per GPa.", "The least direct gap changes by −19 meV when squeezed and by +20 meV when stretched, so its dE/d ln V is 0.98 eV and its dE/dP is −80.3 meV per GPa.", "A slope of under 1 eV in the volume is within the method's error, so even its sign is unsure."]}, "run_times": {"this_property": ["r²SCAN+rVV10 relaxation in a fixed cell, 11 runs (78 atoms, 60 k-points): from 66 s (1 step) to 2.6 min (9 steps) on 16 vCPUs, summing to 21 min.", "r²SCAN+rVV10 single point with band energies, 3 runs (78 atoms, 12 k-points, bands at 55 k-points): 29 to 33 s each on 16 vCPUs (AMD EPYC), summing to 91 s.", "Together these used 5.9 vCPU-hours."]}}